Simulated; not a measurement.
{"formula": "RbCaCuH4", "space_group": "P2_1/m", "property": "electric field gradients and quadrupole couplings", "method": {"name": "r²SCAN", "program": "dft", "known_error": "In our tests on 74 crystals, 83 quadrupole couplings of various elements lay typically 10% from the measured ones, and within 25% four times in five, though small ones can be far off."}, "notes": ["The gradients are for atoms at rest. Vzz is the tensor's principal value of largest size. A coupling is the size of eQVzz/h, for the isotope's tabulated quadrupole moment Q (Stone, IAEA, INDC(NDS)-0833, 2021). A site's number counts its element's sites in the structure's order.", "Our tests had no ²H.", "The remaining notes are on the crystal's structure and ground state.", "The gap in r²SCAN is typically 20 to 30% too narrow, by our tests."], "caution": "Some of these results are doubtful; see the notes after them.", "structure": {"cell": {"a": 5.227, "b": 5.381, "c": 7.696, "beta": 99.03}, "sites": [["Rb", "2e", 0.245, 0.25, 0.4032], ["Ca", "2e", 0.7172, 0.25, 0.9807], ["Cu", "2e", 0.1906, 0.25, 0.8222], ["H", "2e", 0.1881, 0.25, 0.0323], ["H", "2e", 0.9008, 0.25, 0.7156], ["H", "4f", 0.3681, 0.0136, 0.7874]], "relaxed_in": "r²SCAN", "starting_structure": "a guess, made by putting other elements into another crystal's structure, and relaxing or resizing it with learned potentials"}, "values": {"sites": {"Rb": {"Vzz_1e21_V_per_m2": 4.18, "asymmetry": 0.9, "isotope": "87Rb", "quadrupole_coupling_size_MHz": 13.5, "highest_NQR_line_MHz": 7.61}, "Ca": {"Vzz_1e21_V_per_m2": -1.35, "asymmetry": 0.21, "isotope": "43Ca", "quadrupole_coupling_size_MHz": 1.33, "highest_NQR_line_MHz": 0.283}, "Cu": {"Vzz_1e21_V_per_m2": -2.05, "asymmetry": 0.54, "Vzz_axis": "towards a neighbouring H", "isotope": "63Cu", "quadrupole_coupling_size_MHz": 10.9, "highest_NQR_line_MHz": 5.71}, "H1": {"Vzz_1e21_V_per_m2": 0.65, "asymmetry": 0.15, "isotope": "2H", "quadrupole_coupling_size_MHz": 0.045, "highest_NQR_line_MHz": 0.035}, "H2": {"Vzz_1e21_V_per_m2": 0.68, "asymmetry": 0.23, "isotope": "2H", "quadrupole_coupling_size_MHz": 0.047, "highest_NQR_line_MHz": 0.038}, "H3": {"Vzz_1e21_V_per_m2": 0.62, "asymmetry": 0.18, "isotope": "2H", "quadrupole_coupling_size_MHz": 0.043, "highest_NQR_line_MHz": 0.034}}}, "ground_state": {"method": "r²SCAN", "program": "dft", "energy_above_hull_meV_per_atom": 0, "magnetic_order": "none"}, "notes_on_the_results": {"notes": ["By Löwdin's projections, Cu's d orbitals hold 9.76 electrons, and dxy + dx²−y² − (dxz + dyz)/2 − dz² is +0.01, with z along the axis of Vzz. These counts move charge from anions to cations, so they compare only between sites with like neighbours, and to about 0.03 electron. A positive imbalance makes Vzz more positive, but uneven p orbitals, which aren't counted, often outweigh it.", "Where the asymmetry is near 1, Vzz's sign and axis say little."]}, "run_times": {"this_property": ["r²SCAN single point with electric field gradients (14 atoms, 200 k-points): 5 s on 16 vCPUs (AMD EPYC).", "r²SCAN single point (14 atoms, 200 k-points): 9 s on 16 vCPUs (Intel Xeon).", "Together these used 3.7 vCPU-minutes."]}}